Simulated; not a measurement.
{"property": "capture of carriers at a defect's level", "host": "monoclinic HfO₂", "formula": "HfO2", "space_group": "P2_1/c", "defect": "In on a site of Hf next to Sr on a site of Hf", "symbol": "In_Hf–Sr_Hf", "level": "(0/-1)", "method": "Every value is calculated by DFT, and not measured, in our plane-wave PAW DFT code. Each is under its method's name: the screened hybrid HSE06; DD-r²SCAN, which is r²SCAN with a share of 1/ε∞ = 0.22 of unscreened exact exchange; the middle-range hybrid HISS; or plain r²SCAN, whose gap is too narrow. The cell has 144 sites, on r²SCAN's lattice, with one mean-value k-point and smooth cutoffs centred on 510 eV (HSE06 and HISS) and 540 eV (DD-r²SCAN and r²SCAN). Each charge's start came from a search of many sites, shapes and spins in r²SCAN and HSE06, on an earlier build. HSE06 relaxed those starts. To find two states that a downhill path joins, one charge's structure is then given the other charge and relaxed. Each method relaxed both states at those spins, and followed each along the line through the minima, with closed shells kept unpolarised. Lower electronic states were searched for at both minima's structures, and not at the other points. The points take a looser SCF tolerance than the default, which moved a test's energy by under 0.2 meV. Where the carrier leaves its orbital on the defect, the difference of the two curves is extended as a straight line. Levels have Kumagai and Oba's correction (Phys. Rev. B 89, 195205), and count from that method's own band edges. The ions beyond the cell are added, as a second vibration that a point charge displaces, to the relaxation energies, Huang–Rhys factors, light, barriers and cross-sections. Cross-sections follow Alkauskas, Yan and Van de Walle (Phys. Rev. B 90, 075202), on each method's anharmonic curves. All take HSE06's electron–phonon coupling with the bands within 26 meV of the edge, uncorrected for the cell's charge, and a point charge's Sommerfeld factor at HSE06's harmonic mean mass. That analysis is by our own code. There is no spin–orbit coupling, dispersion term, vibrational entropy or narrowing of the gap by vibrations.", "lab_check": {"result": "This kind missed most of the marks that were set before it was compared with measurements. Only its levels passed. The figures are HSE06's, mostly for Si, Ge and GaN, and no gate oxide or silicon nitride was checked.", "levels": "Passed in HSE06 and DD-r²SCAN, and missed in the other two. 55 of 57 were found, and missed by 0.13 eV on average (10% of the gap), and by up to 0.67. DD-r²SCAN's missed by 0.13, HISS's by 0.18 and r²SCAN's by 0.28. Differences within a host missed by 0.14 eV, which is 90% of their mean size, though those over 0.2 eV had the right sign in 93% of pairs. The only three in oxides (Ga₂O₃ and ZnO) were all about 0.4 eV too shallow (34 to 71% of their depth). HSE06's gaps of GaN and AlN are 8% too narrow, and the other hybrids' 5 to 16% too wide. Oxides' gaps may be further off.", "relaxation_energies": "Missed. 20 were too large by 0.17 eV on average (53% of the measured mean), as an offset and not a factor, and the other hybrids' were larger still. In GaN about 0.07 eV of that comes from how the measured ones are defined. Changes within a host were good to 28%, and those over 0.1 eV had the right sign in 96% of pairs. Ten phonon energies were 37% too low, largely as they leave out the ions beyond the cell.", "light": "Missed. All 16 energies were too low, by 0.45 eV on average (17%; DD-r²SCAN's missed by 12% and HISS's by 11%) and by up to 1.3 in ZnO, though changes over 0.2 eV within a host all had the right sign. Ten widths in GaN were within 11% on average, but their order was unreliable.", "cross_sections": "Missed badly. 30 of 44 got a value. The 16 that release under three times their relaxation energy were off by a median factor of 10, and by up to 10⁵. The other 14 were off by a median factor of about 6,000, and by up to 10¹⁰ or more, nearly all too low, as were all 7 at attractive centres.", "barriers": "Missed. The cross-sections' own had a value for only 11, which missed by 0.02 eV on average, or as much as their size. Of the 16 classical barriers on the curves, 8 were under 0.1 eV, and the rest were 0.12 to 2.3 eV. So a high barrier or a small cross-section here doesn't show that the real capture is slow."}, "known_error": "A random sample, of 69 levels of 25 defects, was repeated in HSE06 in a cell about twice as large, at one k-point. In gaps over 2 eV the levels moved by 0.3% of the gap on average, the relaxation energies by 1.5% of their mean and the barriers by 5% of theirs. In narrower gaps those were 1.3%, 7% and 27%, the last mostly in a few cases. Cross-sections typically moved under twofold, but at worst by over 10⁵ (in Ge). By the later, fuller set of those repeats, about one in nine distances between the minima, and one in seven Huang–Rhys factors, moved by 10% or more. Searching 26 crossings in all coordinates changed their barriers by about 20% of their mean, and lowered 5 by over 0.1 eV. In a small cell, VASP's HSE06 repeated 172 sums of the two relaxation energies to 0.3% of their mean in the wider gaps, and to 0.5% in the narrower. In one more it ended in another electronic state, and was 55% higher. A barrier that rests on an extended curve is rough. Searching 61 defects again, with three times the random moves, found a lower state at 7 of their 183 stable charges (4%).", "definitions": "Q is the mass-weighted distance along the straight line from the higher charge's minimum (x = 0) to the lower's (x = 1). A charge's relaxation energy is its energy at the other's structure above its own minimum. Its phonon energy is from the cell's curvature along Q about that minimum, and its Huang–Rhys factor counts the phonons in its relaxation. A barrier on the curves is the least classical energy at which the two states meet, with the carrier at its band's edge. Tunnelling or a crossing off the line can make a real activation energy far lower, and a repulsive centre's field adds to it. Marcus's is (released − λ)²/4λ, for the mean relaxation energy λ, where the two are within twofold. A capture is inverted if it releases more than the final charge's relaxation energy. Light's energies are vertical ones, between the level and that band's edge. They're given where they lie in the gap and both charges keep the carrier on the defect, and don't show that it glows. A width is at half height, for a Gaussian. It takes one vibration along the line for all those in the cell, and so is narrower than they would give wherever soft and stiff ones both take part. A cross-section is for direct capture by many phonons alone, into one final structure, and is the coefficient over √(3kT/m), with the density-of-states mass. It leaves out capture through excited or hydrogen-like states, other vibrations, Auger capture and light, so a real one can be far larger. The carrier is taken to be in its band, though many oxides trap holes by themselves. A host's atom between the sites, with an empty site beside it, has sometimes just swung aside by about 1 Å, with its bonds whole. A small v is a vacancy.", "notes_with_values_in_HSE06_unless_they_name_another_method": ["In this host HSE06 traps a hole with no defect, about 0.11 eV from its band's edge. So a defect binds one only by as much as its level is deeper than that.", "Some of these results are doubtful; see the notes after them."], "band_gap_eV": {"HSE06": 5.72, "DD-r²SCAN": 6.58, "HISS": 6.58, "r²SCAN": 4.59}, "level_above_valence_band_eV": {"HSE06": 0.83, "DD-r²SCAN": 1.31, "HISS": 1.38, "r²SCAN": 0.2}, "distance_between_the_minima_u½Å": {"HSE06": 3.33, "DD-r²SCAN": 3.38, "HISS": 3.44, "r²SCAN": 2.9}, "longest_move_of_an_atom_Å": {"HSE06": 0.28, "DD-r²SCAN": 0.25, "HISS": 0.17, "r²SCAN": 0.22}, "part_of_each_relaxation_energy_from_ions_beyond_the_cell_eV": 0.28, "states": [{"charge": 0, "net_spin_μB": 1, "structure_in_HSE06": "One O lies between the sites, with 1 O at 1.45 Å, 2 Hf at 2.08 to 2.78 Å and 1 Sr at 2.56 Å. One In lies on a 7-fold site of Hf, with 6 O at 2.07 to 2.28 Å. A 3-fold site of O is empty, 1.53 Å from the O, 1.81 Å from the Sr and 2.36 Å from the In.", "relaxation_is_a_rough_one_from_an_extended_curve_in": "HSE06, DD-r²SCAN and r²SCAN", "relaxation_energy_eV": {"HSE06": 1.05, "DD-r²SCAN": 1.22, "HISS": 1.35, "r²SCAN": 0.93}, "phonon_energy_meV": {"HSE06": 28, "DD-r²SCAN": 28, "HISS": 28, "r²SCAN": 22}, "Huang_Rhys_factor": {"HSE06": 31.0, "DD-r²SCAN": 37.0, "HISS": 42.0, "r²SCAN": 33.0}}, {"charge": -1, "net_spin_μB": 0, "structure_in_HSE06": "One O lies between the sites, with 1 O at 1.45 Å, 2 Hf at 2.08 to 2.78 Å and 1 Sr at 2.58 Å. One In lies on a 7-fold site of Hf, with 6 O at 2.03 to 2.33 Å. A 3-fold site of O is empty, 1.53 Å from the O, 1.83 Å from the Sr and 2.33 Å from the In.", "relaxation_energy_eV": {"HSE06": 1.49, "DD-r²SCAN": 1.45, "HISS": 1.47, "r²SCAN": 1.17}, "phonon_energy_meV": {"HSE06": 29, "DD-r²SCAN": 29, "HISS": 31, "r²SCAN": 29}, "Huang_Rhys_factor": {"HSE06": 45.0, "DD-r²SCAN": 43.0, "HISS": 42.0, "r²SCAN": 34.0}}], "electron_capture": {"reaction": "In_Hf–Sr_Hf(0) + e⁻ → In_Hf–Sr_Hf(-1)", "centre": "neutral", "energy_released_eV": {"HSE06": 4.89, "DD-r²SCAN": 5.27, "HISS": 5.2, "r²SCAN": 4.39}, "barrier_on_the_curves_eV": {"HISS": "over 2.5"}, "Marcus's_barrier_eV": {"HSE06": "over 2.5", "DD-r²SCAN": "over 2.5", "HISS": "over 2.5", "r²SCAN": "over 2.5"}, "emitted_light_eV": {"HSE06": 3.4, "DD-r²SCAN": 3.82, "HISS": 3.73, "r²SCAN": 3.22}, "its_width_at_0_K_eV": {"HSE06": 0.61, "DD-r²SCAN": 0.58, "HISS": 0.56, "r²SCAN": 0.58}, "absorbed_light_that_frees_the_carrier_eV": {"HISS": 6.55}, "doubts_on_the_cross_section": "In HSE06 the capture releases over three times its relaxation energy, where one vibration gives far too little, and other routes usually take over.", "direct_multiphonon_cross_section_at_300_K_cm²": {"HSE06": "under 1e-24", "DD-r²SCAN": "under 1e-24", "r²SCAN": "under 1e-24"}, "in_HSE06": {"coupling_eV_per_u½Å": 0.0053, "coupling_taken_at": "In_Hf–Sr_Hf(0)", "Sommerfeld_factor_at_300_K": 1.0}}, "hole_capture": {"reaction": "In_Hf–Sr_Hf(-1) + h⁺ → In_Hf–Sr_Hf(0)", "centre": "attractive", "energy_released_eV": {"HSE06": 0.83, "DD-r²SCAN": 1.31, "HISS": 1.38, "r²SCAN": 0.2}, "barrier_rests_on_an_extended_curve_in": "HSE06, DD-r²SCAN, HISS and r²SCAN", "barrier_on_the_curves_eV": {"HSE06": 0.02, "DD-r²SCAN": 0.0, "HISS": 0.0}, "Marcus's_barrier_eV": {"HSE06": 0.04, "DD-r²SCAN": 0.0, "HISS": 0.0, "r²SCAN": 0.17}, "absorbed_light_that_frees_the_carrier_eV": {"HSE06": 2.32, "DD-r²SCAN": 2.76, "HISS": 2.84, "r²SCAN": 1.36}, "doubts_on_the_cross_section": "A value over 1.4e-14 cm² passes what s-wave scattering allows at 300 K, so it only shows that the capture is very fast.", "direct_multiphonon_cross_section_at_300_K_cm²": {"HSE06": 8.6e-13, "DD-r²SCAN": 1.4e-12, "r²SCAN": 3.6e-15}, "its_range_among_the_hybrids_in_decades": 0.2, "in_HSE06": {"coupling_eV_per_u½Å": 0.047, "coupling_taken_at": "In_Hf–Sr_Hf(0)", "Sommerfeld_factor_at_300_K": 15.0, "coefficient_at_300_K_cm³_per_s": 5.7e-06, "cross_section_cm²": {"150 K": 1.8e-12, "450 K": 5.4e-13}, "its_activation_energy_near_300_K_eV": -0.03}}, "agreement_between_methods": {"the_level_lies": {"in the gap's lower half": "HSE06, DD-r²SCAN, HISS and r²SCAN"}, "the_lower_barrier_on_the_curves_is": {"the hole's": "HSE06, DD-r²SCAN, HISS and r²SCAN"}, "the_electron's_capture_is": {"inverted": "HSE06, DD-r²SCAN, HISS and r²SCAN"}, "the_hole's_capture_is": {"not inverted": "HSE06 and r²SCAN", "inverted": "DD-r²SCAN and HISS"}, "range_of_λ_among_the_hybrids_as_percent_of_its_mean": 10}, "atoms_in_HSE06": {"orbital_that_takes_the_carrier": "By Löwdin's projections at x = 0.5 and one k-point, which can make like atoms differ, it has 57% on O5 (mostly p) and 22% on O12 (mostly p), and 5% on the half of the atoms that is furthest from the defect.", "bonds_and_near_distances_that_change_most_Å_from_0_to_-1": ["O5–O12 2.29 → 2.71", "O14–Hf2 2.141 → 2.289", "O5–Sr1 2.446 → 2.324", "Hf2–O5 2.066 → 1.949", "O5–In1 2.121 → 2.029", "Hf2–O13 2.099 → 2.165", "O14–Hf3 2.289 → 2.233"], "columns": "atom | place at x = 0, in Å from the defect's middle | move to x = 1, in Å | moments at x = 0 and 1, in μB | Bader charges likewise", "nearest_atoms": ["O1 | -0.20 -1.47 -0.38 | -0.02 0.00 -0.01 | 0.00 0.00 | -0.68 -0.68", "Sr1 | -1.26 0.84 -0.75 | -0.01 0.02 -0.03 | 0.03 0.00 | 1.61 1.60", "In1 | 1.15 0.66 1.61 | -0.09 0.05 -0.01 | 0.01 0.00 | 2.00 2.00", "O2 | -0.25 -2.54 -1.35 | 0.00 0.00 -0.01 | 0.00 0.00 | -0.80 -0.80", "O3 | 1.78 2.13 2.93 | -0.02 0.01 0.02 | 0.00 0.00 | -1.38 -1.38", "Hf1 | 1.69 -1.63 -1.23 | -0.01 0.01 0.01 | 0.00 0.00 | 2.71 2.71", "O4 | -0.12 -0.90 2.16 | -0.01 -0.02 0.01 | 0.00 0.00 | -1.33 -1.33", "O5 | -0.69 1.70 1.47 | 0.04 0.04 -0.19 | 0.64 0.00 | -0.92 -1.32", "O6 | 2.47 -0.48 0.35 | -0.04 0.03 0.01 | 0.00 0.00 | -1.39 -1.40", "O7 | 2.26 -0.47 3.13 | -0.02 0.01 -0.01 | 0.00 0.00 | -1.40 -1.40", "O8 | -0.18 2.69 -1.49 | 0.02 -0.01 -0.06 | 0.00 0.00 | -1.36 -1.35", "O9 | 2.12 2.19 0.23 | 0.04 0.04 -0.01 | 0.00 0.00 | -1.40 -1.40", "O10 | -2.20 -0.59 -2.29 | -0.02 -0.01 -0.03 | 0.01 0.00 | -1.39 -1.39", "O11 | -2.69 -0.65 0.52 | -0.01 0.00 -0.01 | 0.00 0.00 | -1.39 -1.39", "O12 | -1.04 2.42 3.62 | -0.11 0.16 0.20 | 0.27 0.00 | -1.21 -1.36", "Hf2 | -1.97 3.28 1.86 | 0.11 -0.12 -0.01 | 0.00 0.00 | 2.76 2.74", "O13 | -2.49 4.73 0.44 | 0.03 -0.04 0.00 | 0.00 0.00 | -1.41 -1.41", "O14 | -2.95 4.74 3.08 | -0.01 0.02 -0.01 | 0.00 0.00 | -1.41 -1.41", "Hf3 | -4.09 5.81 1.40 | 0.04 -0.03 0.01 | 0.00 0.00 | 2.77 2.77"]}, "curves_in_HSE06": {"columns": "x | Q in u½Å | the cell's energy in eV above its own minimum, of In_Hf–Sr_Hf(0) | of In_Hf–Sr_Hf(-1). Brackets mark a point that the curve leaves out, as one charge's electrons are changing their state there or before it, and a dash one that wasn't obtained.", "points": ["-1.39 | -4.63 | 2.634 | (7.651)", "-1.06 | -3.54 | 1.432 | 5.676", "-0.73 | -2.43 | 0.626 | 3.874", "-0.39 | -1.29 | 0.164 | 2.408", "0.00 | 0.00 | 0.000 | 1.210", "0.25 | 0.83 | 0.061 | 0.667", "0.50 | 1.67 | 0.227 | 0.291", "0.75 | 2.50 | 0.460 | 0.072", "1.00 | 3.33 | (0.630) | 0.000", "1.35 | 4.49 | (0.812) | 0.134", "1.74 | 5.79 | (1.257) | 0.592", "2.15 | 7.15 | – | 1.390", "2.58 | 8.60 | – | 2.587"]}, "host_crystal": {"primitive_cell_Å": ["5.1136 0.0000 -0.0068", "0.0000 5.1816 0.0000", "-0.8647 0.0000 5.2237"], "supercell_matrix": [[-1, 2, -1], [1, 2, 1], [2, -1, -1]], "nearest_image_Å": 12.4, "means_over_directions_in_r²SCAN": {"optical_permittivity": 4.55, "static_permittivity": 17.6, "mean_longitudinal_optical_phonon_meV": 83}, "masses_of_one_band_and_valley_in_HSE06": {"electron": {"density_of_states": 1.6, "harmonic_mean": 1.3}, "hole": {"density_of_states": 3.1, "harmonic_mean": 2.7}}}, "notes_on_the_results": {"notes_with_values_in_HSE06_unless_they_name_another_method": ["This In_Hf–Sr_Hf(-1) lies 0.07 eV above the lowest that was found at that charge, and so is metastable. The level between the two charges' lowest states is at 0.75 eV from the valence band's edge.", "In HISS an atom ended over 0.25 Å from its start, so the values are for another structure than HSE06's.", "In HISS the carrier changes its orbital on the defect between the minima. The curves keep to one orbital, so barriers beyond that change are less sure."]}, "run_times": ["HSE06 relaxation and search for lower electronic states in our DFT code, 4 runs (144 atoms): 34 to 77 s each on one H100.", "HSE06 in our DFT code: both charges' relaxations, the points of both curves, and the searches for lower electronic states (144 atoms): 269 s on one H100.", "HSE06 relaxation of the perfect supercell, and band edges in the primitive cell, in our DFT code (144 atoms): 19 s on one H200.", "HSE06 electron–phonon couplings with the band edges in our DFT code (144 atoms): 122 s on one H100.", "DD-r²SCAN in our DFT code: both charges' relaxations, the points of both curves, and the searches for lower electronic states (144 atoms): 329 s on one H100.", "DD-r²SCAN relaxation of the perfect supercell, and band edges in the primitive cell, in our DFT code (144 atoms): 17 s on one H200.", "HISS in our DFT code: both charges' relaxations, the points of both curves, and the searches for lower electronic states (144 atoms): 410 s on one H100.", "HISS relaxation of the perfect supercell, and band edges in the primitive cell, in our DFT code (144 atoms): 49 s on one H200.", "r²SCAN in our DFT code: both charges' relaxations, the points of both curves, and the searches for lower electronic states (144 atoms): 1,505 s on 32 vCPUs (AMD EPYC 9755).", "r²SCAN relaxation of the perfect supercell, and band edges in the primitive cell, in our DFT code (144 atoms): 20 s on 32 vCPUs (AMD EPYC)."]}